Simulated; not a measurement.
{"formula": "Li3Ca3Bi2Sb", "space_group": "P-62m", "property": "relaxed structure and formation energy", "method": {"name": "r²SCAN+rVV10", "program": "our DFT code"}, "notes": ["A learned potential took the relaxation's first steps, and DFT finished it. No distortion of lower symmetry was looked for, except any that an order of spins or orbitals brings, so the crystal may be unstable against one.", "The values with spin–orbit coupling rest on a further run, with no atom moved. All the others leave it out. In our tests on six compounds, our DFT code and VASP differed by 0.01 eV per atom on average in the coupling's effect on the formation energy.", "The hull is built from a list of measured and predicted phases of these elements, in the same method. Most of those were relaxed by a learned potential and then loosely by DFT, which in a few left the potential's cell as it was.", "Without spin–orbit coupling, which lowers free atoms of Tl, Pb, Bi and Po, the cohesive energy is too high.", "The formation energy is relative to bcc Li, fcc Ca, rhombohedral Bi and rhombohedral Sb.", "Our list of phases has no other structure of this formula, so none was compared.", "Without spin–orbit coupling, the gap in r²SCAN+rVV10 of a compound of Pb, Bi or Po can be far wider than the real one, as it is in PbTe and Bi₂Te₃.", "With spin–orbit coupling a gap in r²SCAN+rVV10 is usually too narrow, so it needn't be nearer the real one than the gap without."], "structure": {"cell": {"a": 7.634, "c": 4.594}, "sites": [["Li", "3f", 0.233, 0, 0], ["Ca", "3g", 0.5795, 0, 0.5], ["Bi", "2c", "1/3", "2/3", 0], ["Sb", "1b", 0, 0, 0.5]], "relaxed_in": "r²SCAN+rVV10", "before_relaxation": {"source": "a calculated one from the Alexandria database", "space_group": "P-62m", "cell": {"a": 7.695, "c": 4.636}, "sites": [["Li", "3f", 0.2314, 0, 0], ["Ca", "3g", 0.5801, 0, 0.5], ["Bi", "2c", "1/3", "2/3", 0], ["Sb", "1b", 0, 0, 0.5]]}}, "values": {"formation_energy_eV_per_atom": -1.005, "energy_above_hull_meV_per_atom": 11, "cohesive_energy_eV_per_atom": 3.16, "band_gap_eV": 1.23, "gap_is_direct": true, "least_direct_gap_eV": 1.23, "density_g_per_cm3": 4.88, "volume_Å3_per_atom": 25.76, "magnetic_order": "none", "formation_energy_with_spin_orbit_eV_per_atom": -0.989, "band_gap_with_spin_orbit_eV": 0.83, "least_direct_gap_with_spin_orbit_eV": 0.83, "dimensions_of_bonding": 3, "is_polar": false, "nearest_neighbours_Å": {"Li–Sb": 2.91, "Li–Bi": 3.0, "Ca–Sb": 3.21}, "neighbours": {"Li": "2 Sb at 2.91 Å, 2 Bi at 3.00 Å, 2 Li at 3.08 Å and 6 Ca (2 at 3.50 and 4 at 3.61 Å)", "Ca": "1 Sb at 3.21 Å, 4 Bi at 3.24 Å, 6 Li (2 at 3.50 and 4 at 3.61 Å) and 4 Ca at 3.96 Å", "Bi": "3 Li at 3.00 Å and 6 Ca at 3.24 Å", "Sb": "6 Li at 2.91 Å and 3 Ca at 3.21 Å"}, "lowest_mixture_of_other_formulas": [{"formula": "LiCaBi", "space_group": "Pnma", "share_of_atoms": 0.667, "formation_energy_eV_per_atom": -0.968, "structure_is_from": "the Materials Project"}, {"formula": "LiCaSb", "space_group": "Pnma", "share_of_atoms": 0.333, "formation_energy_eV_per_atom": -1.112, "structure_is_from": "the Materials Project"}], "energy_above_that_mixture_meV_per_atom": 11}, "notes_on_the_results": {"notes": ["No moments survive from a start with parallel spins.", "The band gap is direct, at Γ."], "on_the_method": {"known_error": "On compounds with a large volume per atom in our tests, it missed measured formation enthalpies by 0.06 eV per atom and volumes by 1.7% on average. Its competing phases and elements may have used any of our builds. Put on one zero, their energies agreed within 0.13 meV per atom in nine of ten, but about one magnetic run in fifty ended in another state."}}, "run_times": {"relaxation_and_ground_state": ["The learned potential PET-MAD, first guess at the structure, which DFT may not use (9 atoms): 16 s on 4 vCPUs (Intel Xeon).", "Our DFT code, r²SCAN+rVV10 single point, 3 runs (9 atoms): from 6 s (45 k-points) to 19 s (45 k-points, spin-polarised) on 4 vCPUs (Intel Xeon), summing to 35 s.", "Our DFT code, r²SCAN+rVV10 relaxation (9 atoms, 45 k-points, 5 steps): 13 s on 4 vCPUs (Intel Xeon).", "Our DFT code, r²SCAN+rVV10 single point with band energies, 2 runs (9 atoms, 45 k-points): 7 s (bands at 3 k-points) and 19 s (bands at 47 k-points) on 4 vCPUs (Intel Xeon).", "Our DFT code, r²SCAN+rVV10+SOC single point with band energies, 2 runs (9 atoms, 45 k-points): 10 s (bands at 7 k-points) and 21 s (with a search for the band edges over many further k-points) on 16 vCPUs (Intel Xeon).", "Together these used 14 vCPU-minutes."]}}